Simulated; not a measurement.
{"formula": "Hf2AgAu", "space_group": "Pmma", "property": "relaxed structure and formation energy", "method": {"name": "r²SCAN", "program": "our DFT code", "known_error": "On alloys and other crystals with few anions or none in our tests, it missed measured formation enthalpies by 0.05 eV per atom and volumes by 1.5% on average. Its competing phases and elements may have used any of our builds. Put on one zero, their energies agreed within 0.13 meV per atom in nine of ten, but about one magnetic run in fifty ended in another state."}, "notes": ["A learned potential took the relaxation's first steps, and DFT finished it. No distortion of lower symmetry was looked for, except any that an order of spins or orbitals brings, so the crystal may be unstable against one.", "The values with spin–orbit coupling rest on a further run, with no atom moved. All the others leave it out. In our tests on six compounds, our DFT code and VASP differed by 0.01 eV per atom on average in the coupling's effect on the formation energy.", "The hull is built from a list of measured and predicted phases of these elements, in the same method. Most of those were relaxed by a learned potential and then loosely by DFT, which in a few left the potential's cell as it was.", "In our tests the cohesive energies of 22 transition metals missed by 0.4 eV per atom on average, and a compound carries its elements' errors in proportion.", "The states at the Fermi level are averaged over about 0.1 eV.", "A label such as Hf1 counts that element's sites, in the structure's order.", "The formation energy is relative to hcp Hf, fcc Ag and fcc Au.", "Our list of phases has no other structure of this formula, so none was compared."], "structure": {"cell": {"a": 4.884, "b": 4.883, "c": 6.463}, "sites": [["Hf", "2e", 0.25, 0, 0.1413], ["Hf", "2f", 0.25, 0.5, 0.8516], ["Ag", "2e", 0.25, 0, 0.6147], ["Au", "2f", 0.25, 0.5, 0.3732]], "relaxed_in": "r²SCAN", "before_relaxation": {"source": "a calculated one from the Open Quantum Materials Database", "space_group": "Pmma", "cell": {"a": 4.909, "b": 4.908, "c": 6.492}, "sites": [["Hf", "2e", 0.25, 0, 0.14], ["Hf", "2f", 0.25, 0.5, 0.8532], ["Ag", "2e", 0.25, 0, 0.6168], ["Au", "2f", 0.25, 0.5, 0.3716]]}}, "values": {"formation_energy_eV_per_atom": -0.355, "energy_above_hull_meV_per_atom": 0, "cohesive_energy_eV_per_atom": 5.11, "band_gap_eV": 0.0, "states_at_fermi_level_per_eV_per_atom": 0.48, "unenhanced_sommerfeld_coefficient_mJ_per_K2_per_mol_of_atoms": 1.14, "density_g_per_cm3": 14.26, "volume_Å3_per_atom": 19.26, "magnetic_order": "none", "formation_energy_with_spin_orbit_eV_per_atom": -0.371, "band_gap_with_spin_orbit_eV": 0.0, "states_at_fermi_level_with_spin_orbit_per_eV_per_atom": 0.45, "dimensions_of_bonding": 3, "is_polar": false, "nearest_neighbours_Å": {"Hf–Au": 2.84, "Ag–Ag": 2.86}, "neighbours": {"Hf1": "2 Au at 2.86 Å, 4 Ag (2 at 2.91, 1 at 3.06 and 1 at 3.40 Å) and 8 Hf (2 at 3.05, 2 at 3.08 and 4 at 3.45 Å)", "Hf2": "4 Au (2 at 2.84, 1 at 3.09 and 1 at 3.37 Å), 2 Ag at 2.88 Å and 8 Hf (2 at 3.08, 2 at 3.10 and 4 at 3.45 Å)", "Ag": "2 Ag at 2.86 Å, 6 Hf at 2.88 to 3.40 Å and 2 Au at 2.90 Å", "Au": "6 Hf at 2.84 to 3.37 Å, 2 Ag at 2.90 Å and 2 Au at 2.94 Å"}, "lowest_mixture_of_other_formulas": [{"formula": "Hf4Ag3Au", "space_group": "P4mm", "share_of_atoms": 0.667, "formation_energy_eV_per_atom": -0.234, "structure_is_by_analogy": true}, {"formula": "HfAu", "space_group": "P4/nmm", "share_of_atoms": 0.333, "formation_energy_eV_per_atom": -0.584, "structure_is_from": "the Materials Project"}], "energy_above_that_mixture_meV_per_atom": -4}, "notes_on_the_results": {"notes": ["The relaxed crystal is itself among the listed phases, one from OQMD.", "No lower state came from starting with parallel or opposed spins."]}, "run_times": {"relaxation_and_ground_state": ["The learned potential PET-MAD, first guess at the structure, which DFT may not use (8 atoms): 10 s on 4 vCPUs (AMD EPYC).", "Our DFT code, r²SCAN single point, 9 runs (8 atoms): from 8 s (72 k-points, spin-polarised) to 28 s (200 k-points, spin-polarised, light settings) on 4 vCPUs, summing to 2.5 min.", "Our DFT code, r²SCAN single point, 2 runs (16 atoms, 100 k-points, spin-polarised, light settings): 10 to 19 s each on 16 vCPUs.", "Our DFT code, r²SCAN relaxation (8 atoms, 240 k-points, 6 steps): 13 s on 16 vCPUs (Intel Xeon).", "Our DFT code, r²SCAN single point with band energies (8 atoms, 300 k-points, bands at 260 k-points): 13 s on 16 vCPUs (Intel Xeon).", "Our DFT code, r²SCAN single point with density of states (8 atoms, 108 k-points, 864-point k-mesh for the density of states): 34 s on 4 vCPUs (Intel Xeon).", "Our DFT code, r²SCAN+SOC single point with density of states (8 atoms, 108 k-points, 864-point k-mesh for the density of states): 52 s on 16 vCPUs (Intel Xeon).", "Together these used 41 vCPU-minutes."]}}